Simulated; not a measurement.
{"formula": "HfZr2CoRh2Al3", "space_group": "Amm2", "property": "plasma frequency and Fermi velocity", "method": {"name": "r²SCAN", "program": "The DFT code and BoltzTraP2 26.3.1", "known_error": "In our tests on 28 metals, its plasma frequencies missed the measured ones by 13% in the median and were mostly too high, most of all in the magnets Fe and FeSn, at 1.7 and 2.6 times the measured."}, "notes": ["BoltzTraP2 interpolated the bands from 2226 irreducible k-points. The sums over the Fermi surface are at 300 K, without spin–orbit coupling. The plasma frequency is Drude's, unscreened. All electrons are taken to have one mean free path λ, which isn't calculated. Correlations that make electrons heavier are left out.", "These are the figures of the magnetic order that is given, and can change much with that order.", "The remaining notes are on the crystal's structure and ground state.", "r²SCAN puts the magnetic metals Cr, Fe and Co too low in energy beside many of their compounds, so one that has been made can seem unstable, most of all where that element is among its competing phases."], "caution": "The crystal's structure or ground state is in some doubt; see the notes after the results.", "values": {"plasma_frequency_eV": 2.66, "rms_fermi_velocity_1e5_m_per_s": 3.04, "resistivity_times_mean_free_path_1e-16_ohm_m2": 24.4, "lowest_plasma_frequency_eV": 1.97, "highest_plasma_frequency_eV": 3.49, "resistivity_times_mean_free_path_along_best_axis_1e-16_ohm_m2": 17.2, "resistivity_times_mean_free_path_along_worst_axis_1e-16_ohm_m2": 35.5}, "structure": {"cell": {"a": 3.452, "b": 12.181, "c": 7.074}, "sites": [["Hf", "2a", 0, 0, 0], ["Zr", "4d", 0, 0.202, 0.3967], ["Co", "2a", 0, 0, 0.5995], ["Rh", "4e", 0.5, 0.1651, 0.0977], ["Al", "2b", 0.5, 0, 0.352], ["Al", "4e", 0.5, 0.1226, 0.7219]], "relaxed_in": "r²SCAN", "starting_structure": "a calculated one from the Open Quantum Materials Database"}, "ground_state": {"method": "r²SCAN", "program": "dft", "energy_above_hull_meV_per_atom": 31, "magnetic_order": "antiferromagnetic"}, "notes_on_the_results": {"notes": ["The plasma frequency is 3.49 eV along a, 2.26 along c and 1.97 along b, with a root mean square of 2.66. On their own k-mesh, these sums have 0.48 states per eV and atom at the Fermi level.", "The resistivity times λ is 17.2 × 10⁻¹⁶ Ω m² along a, 27.3 along c and 35.5 along b, with a harmonic mean of 24.4.", "The remaining notes are on the crystal's structure and ground state.", "DFT often gives a metal weak moments that the real one lacks, so this one's may not be real."]}, "run_times": {"this_property": ["r²SCAN single point with band energies, 14 runs (18 atoms, 300 k-points, spin-polarised): from 59 s (bands at 48 k-points) to 3.3 min (bands at 445 k-points) on 16 vCPUs (AMD EPYC), summing to 35 min.", "BoltzTraP2, band interpolation and Boltzmann transport, 5 runs (18 atoms): from 5 s (14 bands, 48 irreducible k-points) to 38 s (16 bands, 2,226 irreducible k-points) on 4 vCPUs (AMD EPYC), summing to 64 s.", "Together these used 9.5 vCPU-hours."]}}